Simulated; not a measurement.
{"formula": "AgZn2AlS4", "space_group": "I-42m", "property": "orbital make-up of the electronic states", "method": {"name": "r²SCAN, with Löwdin's projections of the states", "program": "our DFT code", "known_error": "In our tests on 61 crystals, our DFT code and VASP agreed within 0.05 eV on a centre and 1 point on a share nine times in ten, but another choice of orbitals often changes a share by 10 to 60% of itself, and typically moves a centre by 0.1 eV, or by 0.3 for an early metal's d and 0.7 for a metal's p."}, "notes": ["Our DFT code projects the states on free atoms' orbitals, made orthogonal by Löwdin's method, and our own script averages over energy, so counts and shares are approximate.", "A shell's centre is the mean energy of the middle 80% of its filled states, over all its element's atoms, and its marks are the means around their 10% and 90% points. Its count includes its share of the bonds, so a formally empty shell has one too.", "In our tests against measurement (in arXiv:1505.05245 and arXiv:2007.11150), r²SCAN put the d states of Zn and Cd 1.6 to 3.2 eV too high.", "Energies are from the valence-band top, and states are counted down to −12 eV, or −17 for Zn 3d, Al 3p and S 3p. A shell may have gaps between its marks, so its centre is a mean and needn't be a level. Weight in a distant band can pull a mark far out, and the centre too.", "The shares of the highest filled and the lowest empty state are means over any states that are degenerate with them. Those within 0.3 eV can differ, since a flatter band nearby can outweigh that state.", "The remaining notes are on the crystal's structure and ground state.", "r²SCAN puts Cu's and Ag's filled d levels too high, so such a compound's gap is typically 0.6 to 1.1 eV too narrow, and can close."], "caution": "Some of these results are doubtful; see the notes after them.", "structure": {"cell": {"a": 5.538, "c": 10.63}, "sites": [["Ag", "2a", 0, 0, 0], ["Zn", "4d", 0, 0.5, 0.25], ["Al", "2b", 0, 0, 0.5], ["S", "8i", 0.2292, 0.2292, 0.3711]], "relaxed_in": "r²SCAN", "starting_structure": "a calculated one from the Alexandria database"}, "values": {"filled_shells": {"Ag 4d": {"electrons_per_atom": 9.8, "centre_eV": -2.58, "lower_mark_eV": -3.9, "upper_mark_eV": -0.6}, "Zn 3d": {"electrons_per_atom": 10.0, "centre_eV": -6.36, "lower_mark_eV": -6.6, "upper_mark_eV": -5.5}, "Al 3p": {"electrons_per_atom": 1.6, "centre_eV": null, "lower_mark_eV": null, "upper_mark_eV": -1.9}, "S 3p": {"electrons_per_atom": 5.0, "centre_eV": -2.85, "lower_mark_eV": -5.6, "upper_mark_eV": -0.5}}, "shares_within_0.3_eV_of_the_valence_band_top_percent": {"S 3p": 68, "Ag 4d": 26, "Zn 3d": 2, "the rest": 4}, "shares_within_0.3_eV_of_the_conduction_band_bottom_percent": {"S 3p": 6, "the rest": 94}, "shares_of_the_highest_filled_state_percent": {"S 3p": 74, "Ag 4d": 20, "Zn 3d": 4, "the rest": 2}, "shares_of_the_lowest_empty_state_percent": {"S 3p": 1, "the rest": 99}}, "ground_state": {"method": "r²SCAN", "program": "our DFT code", "energy_above_hull_meV_per_atom": 13, "magnetic_order": "none"}, "notes_on_the_results": {"notes": ["Part of Al 3p lies far down, among the s bands, which pull its lower mark down to −12.9 eV, and can pull its centre too, which comes out at −6.99 eV, so neither is given as a value.", "The rest of the states lies in shells that aren't named, such as most elements' outer s, or in no orbital, as between the atoms. At the conduction-band bottom it is so large that the named shells are a poor description. Most metals' empty p shells aren't projected on, so their neighbours' counts and shares take in part of that weight."]}, "run_times": {"this_property": ["Our DFT code, r²SCAN single point with density of states (8 atoms, 5×5×5 k-mesh, 11×11×11 k-mesh for the density of states): 9 s on 16 vCPUs (AMD EPYC)."]}}